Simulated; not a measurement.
{"formula": "TaMnNi2", "space_group": "P4/mmm", "property": "optical response and colour of a metal", "method": {"name": "r²SCAN", "program": "dft", "known_error": "In our tests on 21 metals, its reflectance near 633 nm missed the measured one by 4 percentage points in the median, but by 19 to 28 in copper, TiN and AuAl₂, and in an earlier test by 38 in VN."}, "notes": ["The spectrum is that of independent particles, without local fields or spin–orbit coupling. The free electrons' damping isn't calculated, but taken as 0.1 eV. The transitions between bands are smeared by 0.1 eV, and their lifetimes, which would smooth peaks and dips, are left out.", "A reflectance is a flat surface's at normal incidence, and the colour is that of its mirror reflection in daylight. They and ε are means over polarisations. The film is free-standing and has that mean ε, and the sunlight is AM1.5G. The sphere is far smaller than the wavelength, and a value for a range is a mean over photon energy. The dip is the lowest clear local minimum from 390 to 750 nm, and its place is only rough.", "These are the figures of the magnetic order that is given, and can change much with that order. The plasma energy and colour can be far off if the moments are false.", "The lowest plasmon is taken as the first energy at which ε₁ rises through zero with an ε₂ under 2, or under 5 if that zero is sharp. The strongest peak of energy loss can lie far higher. Over 8 eV ε₁ often grazes zero, so the plasmon can be many eV wide, and another zero could have counted. Its energy hasn't been tested against measurement.", "The remaining notes are on the crystal's structure and ground state.", "r²SCAN can give a metal moments that are too large, or that the real one lacks, and can choose the wrong order."], "structure": {"cell": {"a": 3.648, "c": 3.755}, "sites": [["Ta", "1a", 0, 0, 0], ["Mn", "1c", 0.5, 0.5, 0], ["Ni", "2e", 0, 0.5, 0.5]], "relaxed_in": "r²SCAN", "starting_structure": "a calculated one from the Alexandria database"}, "values": {"unscreened_plasma_energy_of_free_electrons_eV": 4.31, "polarisation_of_plasmon_and_onset": "none, as they are those of the mean ε", "lowest_plasmon_eV": 16.54, "interband_onset_eV": null, "reflectance_percent": {"450 nm": 58, "550 nm": 59, "633 nm": 55, "650 nm": 56}, "permittivity_at_633_nm": {"ε1": 10, "ε2": 29}, "dip_in_reflectance": {"wavelength_nm": 630, "reflectance_percent": 55}, "interband_ε2": {"0.5 eV": 25, "0.75 eV": 29, "1 eV": 30, "1.25 eV": 33, "1.5 eV": 36, "2 eV": 29, "3 eV": 24, "5 eV": 10}, "colour_CIELAB": {"L*": 81, "a*": -3, "b*": 0, "C*": 3}, "sunlight_absorbed_by_an_opaque_piece_percent": 41, "daylight_through_a_10_nm_film_percent": 13, "width_of_hyperbolic_range_eV": 0.0, "absorption_of_a_small_sphere_in_water_um2_per_um3": {"400 to 700 nm": 9.0, "700 to 1350 nm": 3.4}, "mean_interband_ε2_from_800_to_2500_nm": 31}, "ground_state": {"method": "r²SCAN", "program": "dft", "energy_above_hull_meV_per_atom": 101, "magnetic_order": "ferromagnetic"}, "notes_on_the_results": {"notes": ["The mean ε₁ first rises through zero at 0.67 eV, but with an ε₂ of 34 that is too damped to count as a plasmon. The lowest zero that is sharp, or has little loss, is the plasmon at 16.54 eV.", "Up to 8 eV, the mean ε₂ of the transitions between bands has local peaks of 36 at 1.5 eV and 34 at 2.2 eV. It is already over 1 at 0.3 eV, the lowest energy that is looked at, so no onset is given. A clear window, in which it stays under 1 just above the plasmon, is looked for only where the plasmon lies under 5 eV.", "The absorption of a small sphere of it in water has no strong, clear peak between 0.5 and 5 eV, but rises to 52 μm² per μm³ by 5 eV. The sphere's plasmon needs ε₁ near −3.5 and a small ε₂.", "From 2.49 eV to 3.07 eV, ε₁ is negative for one polarisation and positive for another, and that is the widest of several such stretches. But to count as hyperbolic it has to be larger in size than ε₂ in both, and no such range is 0.05 eV wide. Within that stretch it comes nearest at 2.86 eV, where ε is −2.3 + 24i across c and 2.0 + 21i along c."]}, "run_times": {"this_property": ["r²SCAN single point with independent-particle optics (4 atoms, 4,056 k-points, 2,028-point k-mesh for the optics, 70 bands, k·p interpolation between the k-points, spin-polarised): 1.9 min on 4 vCPUs (AMD EPYC)."]}}